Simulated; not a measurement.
{"formula": "HgMn4Br8", "space_group": "R-3m", "property": "magnetic ordering temperature, exchange couplings and magnons", "method": {"name": "r²SCAN+U+rVV10 (U = 1.7 eV on Mn) fit to collinear orders' energies, with a classical Monte Carlo", "program": "The DFT code and UppASD 6.0.2", "known_error": "On oxides and fluorides with a U it was mostly too low, and came within a quarter of the measured ordering temperature for 7 of 9 in our first test but only 1 of 11 in a second, where it gave 0.1 to 2 times the measured one, and it was far too high for a ferromagnetic iodide."}, "notes": ["These values belong to the calculated collinear order, which may well not be the real one, and another order would have others.", "The couplings are from the energies of collinear orders, with the relaxed crystal held. 14 runs were made, in cells of up to 26 atoms. The k-meshes have 12 to 25 points.", "The model leaves out anisotropy, which can hold a collinear order against a small gain.", "The Curie–Weiss temperature is much rougher than an ordering temperature, and can have the wrong sign where couplings compete.", "A coupling's neighbours are the number of such pairs that an atom of its first site has, on average.", "With the same couplings, quantum spins S would have mean-field and Curie–Weiss temperatures (S + 1)/S times as large as these classical ones.", "With a U the couplings and magnons may still be too strong. Classical spins order too low, which can hide that in the temperature.", "An element's sites are numbered as they come in the structure.", "The values leave out spin–orbit coupling.", "The remaining notes are on the crystal's structure and ground state.", "In our tests on five chlorides and bromides, the gap in r²SCAN with a U was up to 1.5 eV too narrow.", "r²SCAN+U+rVV10 can choose the wrong magnetic order, or give one to a crystal that really has none."], "caution": "Some of these results are doubtful; see the notes after them.", "structure": {"cell": {"a": 7.72, "c": 26.656}, "sites": [["Hg", "3a", 0, 0, 0], ["Mn", "3b", 0, 0, 0.5], ["Mn", "9d", 0.5, 0, 0.5], ["Br", "6c", 0, 0, 0.2239], ["Br", "18h", 0.1663, 0.8337, 0.5569]], "relaxed_in": "r²SCAN+U+rVV10 (U = 1.7 eV on Mn)", "starting_structure": "a calculated one from the Alexandria database"}, "values": {"curie_temperature_K": null, "mean_field_temperature_K": null, "curie_weiss_temperature_K": 9.2, "model_keeps_the_order": false, "magnon_bandwidth_meV": null, "mean_spins_with_what_they_induce_μB": {"Mn1": 5.0, "Mn2": 5.0}, "chief_couplings": [{"pair": "Mn1–Mn2", "distance_Å": 3.86, "neighbours": 6, "J_meV": 0.67}, {"pair": "Mn2–Mn2", "distance_Å": 3.86, "neighbours": 4, "J_meV": 0.64}, {"pair": "Mn2–Mn2", "distance_Å": 7.72, "neighbours": 6, "J_meV": -0.27}, {"pair": "Mn1–Mn1", "distance_Å": 7.72, "neighbours": 6, "J_meV": -0.22}]}, "ground_state": {"method": "r²SCAN+U+rVV10", "program": "dft", "energy_above_hull_meV_per_atom": 72, "magnetic_order": "ferromagnetic", "kind_of_order_is_decided_in_this_method": false}, "notes_on_the_results": {"notes": ["They are fitted to E = −Σ J e·e over pairs of unit vectors, so a positive J favours parallel spins. There are 8 couplings, out to 9.2 Å, which take in those of longer bonds. Of the couplings, 3 are too small to tell from none, and taken as none. The fit misses the energies by 0.07 meV per spin, where those energies span 2.7 meV per spin. So large a misfit could hide weak couplings that matter, so the results are rough.", "All of one atom's couplings add up to: Mn1 +2.70, Mn2 +2.28 meV.", "Cooled in UppASD, the model ends in a spiral or canted state, 0.14 meV per spin below this order. That gain is 10.7% of the cooled state's energy. In that state the Mn1–Mn2 pairs at 3.86 Å that are parallel in this order have a mean cosine of +0.74, and the Mn2–Mn2 pairs at 7.72 Å that are parallel in this order have a mean cosine of +0.17.", "In a classical Monte Carlo (UppASD) the cooled state orders at 1.5 K, against 10 K in mean field. Since that state isn't the collinear order that was calculated, neither of its temperatures is given as a value. In one direction its order has next to no stiffness, since its layers or chains are hardly coupled or since couplings cancel, and a lone layer or chain of such spins never quite orders. So the Monte Carlo's figure is only an estimate: the temperature at which the order spreads across the finite sample that was simulated, or across one of its layers. Whether and where the real crystal orders would depend on its anisotropy and on quantum fluctuations, which are left out.", "The remaining notes are on the crystal's structure and ground state.", "The crystal's strongest bonds, judged by their lengths, formed layers before its relaxation, and now form a three-dimensional network.", "The magnetic order is undecided, since the lowest states are too close to rank with confidence.", "The gap depends on the order: in r²SCAN+U+rVV10 and on the same k-points, another state, with opposed spins and no net moment, has a gap that is 0.14 eV wider."]}, "run_times": {"this_property": ["r²SCAN+U+rVV10 single point, 3 runs (13 atoms, 25 k-points, spin-polarised): 17 to 24 s each on 4 vCPUs (Intel Xeon), summing to 60 s.", "r²SCAN+U+rVV10 single point, 11 runs (26 atoms, spin-polarised): from 6 s (16 k-points) to 42 s (12 k-points) on 16 vCPUs, summing to 4.0 min.", "UppASD, classical Heisenberg Monte Carlo temperature scan with the model's ground state (4 spins and 24 couplings per cell, supercells of some thousands of spins): 2.1 min on 16 vCPUs (AMD EPYC).", "Together these used 1.7 vCPU-hours."]}}